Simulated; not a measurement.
{"material": "amorphous Hf₀.₇Ga₀.₃O₁.₅₉N₀.₁₈ on GaN", "family": "amorphous insulators on GaN and silicon carbide", "design": {"channel": "GaN", "host": "Hf", "guest": "Ga", "share": 0.3, "nitrogen": 0.1}, "what": "one periodic stack of amorphous Hf₀.₇Ga₀.₃O₁.₅₉N₀.₁₈ and GaN(0001), with two interfaces", "formula": "Ga132Hf28H18N128O71", "method": "Quenched from the melt with the learned potential PET-MAD, and partly relaxed in r²SCAN with the channel's inner planes held. The barriers use this stack's line-up, HSE06 edges for the channel, and dielectric-dependent PBE0 edges for the vibrating glass. The channel is two mirrored halves, whose backs are capped with hydrogen and face each other across a gap.", "check_against_measurements": {"summary": "Barriers for holes were compared with 18 photoemission values from three groups, mostly of simple oxides on GaN. A change of insulator within one group's values was 0.63 eV off, against 1.03 eV for predicting no change, but among the metal oxides alone it was hardly better than predicting no change. Barriers for electrons failed the same check (1.6 eV off, no better than no change), and oxynitrides, the interface's own dipole and the other properties are unchecked.", "properties": {"barrier for holes": {"bar": "missed, with an error in a change of 0.63 eV, where 0.5 was allowed and predicting no change gives 1.03", "least_change_taken_as_resolved": "0.65 eV"}}, "failed": {"barrier for electrons": "an error in a change of 1.63 eV, against a bar of 0.50 and 1.60 for predicting no change"}}, "known_limit": "Against 12 measured cases on GaN and SiC, ten of this method's conduction edges were within about 0.8 eV, as often high as low. MgO's was about 3 eV too low, and that of an oxide of Al and Ti 1.5 eV too high. So a change in the barrier for electrons between insulators was no better than predicting none.", "caveats": ["By our own rule, a cell is partly crystallised if its cations' strongest Bragg peak is over half a perfect crystal's. Glassy ones have 0.15 to 0.4 of it, and some lie between.", "The hybrid's gaps of these glasses can miss those of real films by about 2 eV either way. Silica's is 9.9 eV against a measured 8.9 (Afanas'ev and Stesmans, 2000), and MgO's barriers on GaN are 2.3 eV for holes and 0.1 for electrons, against a measured 1.2 and 2.8 (Supardan and colleagues, 2019)."], "against_photoemission": "This very pair wasn't compared. In the check's HfO₂ on GaN, the barrier for holes is 0.31 eV above the median of 2 series of measurements (whose values span 1.3 eV). Nitrogen moves the valence edge, and this design may miss by another amount.", "quench_ps": 13.8, "partly_crystallised": false, "strongest_bragg_peak_of_the_cations": 0.296, "barriers_ev": {"electrons": 1.6, "holes": 0.4}, "r2scan_gap_at_one_k_point_ev": 1.66, "largest_force_left_ev_angstrom": 0.051, "structure_from_learned_potential": {"lattice_angstrom": [[9.567, 5.524, 0.0], [-9.567, 5.524, 0.0], [0.0, 0.0, 44.34]], "sites_fractional": [["Ga", 0.0038, 0.5043, 0.6317], ["Ga", 0.1647, 0.8358, 0.6332], ["Ga", 0.9994, 0.0052, 0.6284], ["Ga", 0.1684, 0.3397, 0.6325], ["Ga", 0.3308, 0.6713, 0.6319], ["Ga", 0.3352, 0.1758, 0.6331], ["Ga", 0.506, 0.5063, 0.6329], ["Ga", 0.661, 0.8385, 0.6361], ["Ga", 0.4999, 0.0064, 0.6316], ["Ga", 0.6722, 0.3372, 0.6363], ["Ga", 0.8317, 0.6726, 0.6308], ["Ga", 0.8384, 0.1735, 0.6311], ["N", 0.1657, 0.6723, 0.6175], ["N", 0.3301, 0.0048, 0.6192], ["N", 0.1691, 0.1733, 0.6177], ["N", 0.3368, 0.5054, 0.6193], ["N", 0.4977, 0.8383, 0.6182], ["N", 0.5068, 0.3387, 0.6189], ["N", 0.666, 0.6753, 0.6185], ["N", 0.8286, 0.001, 0.6182], ["N", 0.6692, 0.1723, 0.6187], ["N", 0.8342, 0.5041, 0.6192], ["N", 0.0006, 0.8369, 0.6176], ["N", 0.0053, 0.34, 0.6167], ["Ga", 0.1666, 0.6675, 0.5738], ["Ga", 0.3325, 0.0005, 0.5745], ["Ga", 0.168, 0.1683, 0.5737], ["Ga", 0.334, 0.5008, 0.5745], ["Ga", 0.5004, 0.834, 0.5744], ["Ga", 0.5017, 0.3342, 0.5748], ["Ga", 0.666, 0.6683, 0.5744], ["Ga", 0.8311, 0.9992, 0.5741], ["Ga", 0.667, 0.168, 0.5744], ["Ga", 0.8328, 0.4995, 0.5746], ["Ga", 0.0005, 0.8332, 0.5736], ["Ga", 0.0011, 0.3343, 0.5734], ["N", 0.0, 0.5, 0.5598], ["N", 0.1667, 0.8333, 0.5598], ["N", 0.0, 0.0, 0.5598], ["N", 0.1667, 0.3333, 0.5598], ["N", 0.3333, 0.6667, 0.5598], ["N", 0.3333, 0.1667, 0.5598], ["N", 0.5, 0.5, 0.5598], ["N", 0.6667, 0.8333, 0.5598], ["N", 0.5, 0.0, 0.5598], ["N", 0.6667, 0.3333, 0.5598], ["N", 0.8333, 0.6667, 0.5598], ["N", 0.8333, 0.1667, 0.5598], ["Ga", 0.0, 0.5, 0.5156], ["Ga", 0.1667, 0.8333, 0.5156], ["Ga", 0.0, 0.0, 0.5156], ["Ga", 0.1667, 0.3333, 0.5156], ["Ga", 0.3333, 0.6667, 0.5156], ["Ga", 0.3333, 0.1667, 0.5156], ["Ga", 0.5, 0.5, 0.5156], ["Ga", 0.6667, 0.8333, 0.5156], ["Ga", 0.5, 0.0, 0.5156], ["Ga", 0.6667, 0.3333, 0.5156], ["Ga", 0.8333, 0.6667, 0.5156], ["Ga", 0.8333, 0.1667, 0.5156], ["N", 0.1667, 0.6667, 0.5012], ["N", 0.3333, 1.0, 0.5012], ["N", 0.1667, 0.1667, 0.5012], ["N", 0.3333, 0.5, 0.5012], ["N", 0.5, 0.8333, 0.5012], ["N", 0.5, 0.3333, 0.5012], ["N", 0.6667, 0.6667, 0.5012], ["N", 0.8333, 1.0, 0.5012], ["N", 0.6667, 0.1667, 0.5012], ["N", 0.8333, 0.5, 0.5012], ["N", 0.0, 0.8333, 0.5012], ["N", 1.0, 0.3333, 0.5012], ["Ga", 0.1667, 0.6667, 0.4571], ["Ga", 0.3333, 1.0, 0.4571], ["Ga", 0.1667, 0.1667, 0.4571], ["Ga", 0.3333, 0.5, 0.4571], ["Ga", 0.5, 0.8333, 0.4571], ["Ga", 0.5, 0.3333, 0.4571], ["Ga", 0.6667, 0.6667, 0.4571], ["Ga", 0.8333, 1.0, 0.4571], ["Ga", 0.6667, 0.1667, 0.4571], ["Ga", 0.8333, 0.5, 0.4571], ["Ga", 0.0, 0.8333, 0.4571], ["Ga", 1.0, 0.3333, 0.4571], ["N", 0.0, 0.5, 0.4426], ["N", 0.1667, 0.8333, 0.4426], ["N", 0.0, 0.0, 0.4426], ["N", 0.1667, 0.3333, 0.4426], ["N", 0.3333, 0.6667, 0.4426], ["N", 0.3333, 0.1667, 0.4426], ["N", 0.5, 0.5, 0.4426], ["N", 0.6667, 0.8333, 0.4426], ["N", 0.5, 0.0, 0.4426], ["N", 0.6667, 0.3333, 0.4426], ["N", 0.8333, 0.6667, 0.4426], ["N", 0.8333, 0.1667, 0.4426], ["Ga", 0.0, 0.5, 0.3985], ["Ga", 0.1667, 0.8333, 0.3985], ["Ga", 0.0, 0.0, 0.3985], ["Ga", 0.1667, 0.3333, 0.3985], ["Ga", 0.3333, 0.6667, 0.3985], ["Ga", 0.3333, 0.1667, 0.3985], ["Ga", 0.5, 0.5, 0.3985], ["Ga", 0.6667, 0.8333, 0.3985], ["Ga", 0.5, 0.0, 0.3985], ["Ga", 0.6667, 0.3333, 0.3985], ["Ga", 0.8333, 0.6667, 0.3985], ["Ga", 0.8333, 0.1667, 0.3985], ["N", 0.1667, 0.6667, 0.384], ["N", 0.3333, 1.0, 0.384], ["N", 0.1667, 0.1667, 0.384], ["N", 0.3333, 0.5, 0.384], ["N", 0.5, 0.8333, 0.384], ["N", 0.5, 0.3333, 0.384], ["N", 0.6667, 0.6667, 0.384], ["N", 0.8333, 1.0, 0.384], ["N", 0.6667, 0.1667, 0.384], ["N", 0.8333, 0.5, 0.384], ["N", 0.0, 0.8333, 0.384], ["N", 1.0, 0.3333, 0.384], ["H", 0.3333, 1.0, 0.361], ["H", 0.1667, 0.1667, 0.361], ["H", 0.3333, 0.5, 0.361], ["H", 0.5, 0.8333, 0.361], ["H", 0.6667, 0.6667, 0.361], ["H", 0.6667, 0.1667, 0.361], ["H", 0.8333, 0.5, 0.361], ["H", 0.0, 0.8333, 0.361], ["H", 1.0, 0.3333, 0.361], ["Ga", 0.9995, 0.499, 1.0], ["Ga", 0.1613, 0.8337, 0.9984], ["Ga", 0.9945, 0.9975, 1.0], ["Ga", 0.1626, 0.3253, 0.0034], ["Ga", 0.3272, 0.6601, 0.0029], ["Ga", 0.3269, 0.1609, 0.9998], ["Ga", 0.4954, 0.4937, 0.0005], ["Ga", 0.6637, 0.8259, 0.0013], ["Ga", 0.498, 0.9961, 0.0005], ["Ga", 0.6621, 0.3254, 0.9964], ["Ga", 0.8275, 0.6583, 0.0021], ["Ga", 0.8275, 0.1625, 0.0007], ["N", 0.1636, 0.6677, 0.0146], ["N", 0.3311, 0.9964, 0.0136], ["N", 0.162, 0.1584, 0.0157], ["N", 0.3312, 0.4954, 0.0157], ["N", 0.4967, 0.8281, 0.0145], ["N", 0.4972, 0.3266, 0.0132], ["N", 0.6617, 0.6594, 0.0153], ["N", 0.8278, 0.9949, 0.0145], ["N", 0.6614, 0.1635, 0.0143], ["N", 0.8282, 0.4901, 0.0137], ["N", 0.9922, 0.8296, 0.0146], ["N", 0.9954, 0.3305, 0.0148], ["Ga", 0.1658, 0.6673, 0.0586], ["Ga", 0.3329, 0.9994, 0.0581], ["Ga", 0.1663, 0.165, 0.0592], ["Ga", 0.3338, 0.4996, 0.0594], ["Ga", 0.5, 0.8333, 0.0588], ["Ga", 0.5003, 0.3321, 0.0578], ["Ga", 0.6662, 0.6658, 0.0591], ["Ga", 0.8331, 0.9995, 0.0587], ["Ga", 0.666, 0.1671, 0.0583], ["Ga", 0.8323, 0.4976, 0.0582], ["Ga", 0.9994, 0.8334, 0.0585], ["Ga", 0.999, 0.3333, 0.0588], ["N", 0.0, 0.5, 0.073], ["N", 0.1667, 0.8333, 0.073], ["N", 0.0, 0.0, 0.073], ["N", 0.1667, 0.3333, 0.073], ["N", 0.3333, 0.6667, 0.073], ["N", 0.3333, 0.1667, 0.073], ["N", 0.5, 0.5, 0.073], ["N", 0.6667, 0.8333, 0.073], ["N", 0.5, 0.0, 0.073], ["N", 0.6667, 0.3333, 0.073], ["N", 0.8333, 0.6667, 0.073], ["N", 0.8333, 0.1667, 0.073], ["Ga", 0.0, 0.5, 0.1171], ["Ga", 0.1667, 0.8333, 0.1171], ["Ga", 0.0, 0.0, 0.1171], ["Ga", 0.1667, 0.3333, 0.1171], ["Ga", 0.3333, 0.6667, 0.1171], ["Ga", 0.3333, 0.1667, 0.1171], ["Ga", 0.5, 0.5, 0.1171], ["Ga", 0.6667, 0.8333, 0.1171], ["Ga", 0.5, 0.0, 0.1171], ["Ga", 0.6667, 0.3333, 0.1171], ["Ga", 0.8333, 0.6667, 0.1171], ["Ga", 0.8333, 0.1667, 0.1171], ["N", 0.1667, 0.6667, 0.1316], ["N", 0.3333, 1.0, 0.1316], ["N", 0.1667, 0.1667, 0.1316], ["N", 0.3333, 0.5, 0.1316], ["N", 0.5, 0.8333, 0.1316], ["N", 0.5, 0.3333, 0.1316], ["N", 0.6667, 0.6667, 0.1316], ["N", 0.8333, 1.0, 0.1316], ["N", 0.6667, 0.1667, 0.1316], ["N", 0.8333, 0.5, 0.1316], ["N", 0.0, 0.8333, 0.1316], ["N", 1.0, 0.3333, 0.1316], ["Ga", 0.1667, 0.6667, 0.1757], ["Ga", 0.3333, 1.0, 0.1757], ["Ga", 0.1667, 0.1667, 0.1757], ["Ga", 0.3333, 0.5, 0.1757], ["Ga", 0.5, 0.8333, 0.1757], ["Ga", 0.5, 0.3333, 0.1757], ["Ga", 0.6667, 0.6667, 0.1757], ["Ga", 0.8333, 1.0, 0.1757], ["Ga", 0.6667, 0.1667, 0.1757], ["Ga", 0.8333, 0.5, 0.1757], ["Ga", 0.0, 0.8333, 0.1757], ["Ga", 1.0, 0.3333, 0.1757], ["N", 0.0, 0.5, 0.1902], ["N", 0.1667, 0.8333, 0.1902], ["N", 0.0, 0.0, 0.1902], ["N", 0.1667, 0.3333, 0.1902], ["N", 0.3333, 0.6667, 0.1902], ["N", 0.3333, 0.1667, 0.1902], ["N", 0.5, 0.5, 0.1902], ["N", 0.6667, 0.8333, 0.1902], ["N", 0.5, 0.0, 0.1902], ["N", 0.6667, 0.3333, 0.1902], ["N", 0.8333, 0.6667, 0.1902], ["N", 0.8333, 0.1667, 0.1902], ["Ga", 0.0, 0.5, 0.2343], ["Ga", 0.1667, 0.8333, 0.2343], ["Ga", 0.0, 0.0, 0.2343], ["Ga", 0.1667, 0.3333, 0.2343], ["Ga", 0.3333, 0.6667, 0.2343], ["Ga", 0.3333, 0.1667, 0.2343], ["Ga", 0.5, 0.5, 0.2343], ["Ga", 0.6667, 0.8333, 0.2343], ["Ga", 0.5, 0.0, 0.2343], ["Ga", 0.6667, 0.3333, 0.2343], ["Ga", 0.8333, 0.6667, 0.2343], ["Ga", 0.8333, 0.1667, 0.2343], ["N", 0.1667, 0.6667, 0.2487], ["N", 0.3333, 1.0, 0.2487], ["N", 0.1667, 0.1667, 0.2487], ["N", 0.3333, 0.5, 0.2487], ["N", 0.5, 0.8333, 0.2487], ["N", 0.5, 0.3333, 0.2487], ["N", 0.6667, 0.6667, 0.2487], ["N", 0.8333, 1.0, 0.2487], ["N", 0.6667, 0.1667, 0.2487], ["N", 0.8333, 0.5, 0.2487], ["N", 0.0, 0.8333, 0.2487], ["N", 1.0, 0.3333, 0.2487], ["H", 0.3333, 1.0, 0.2717], ["H", 0.1667, 0.1667, 0.2717], ["H", 0.3333, 0.5, 0.2717], ["H", 0.5, 0.8333, 0.2717], ["H", 0.6667, 0.6667, 0.2717], ["H", 0.6667, 0.1667, 0.2717], ["H", 0.8333, 0.5, 0.2717], ["H", 0.0, 0.8333, 0.2717], ["H", 1.0, 0.3333, 0.2717], ["N", 0.3311, 0.9506, 0.7903], ["Hf", 0.0173, 0.1599, 0.6967], ["O", 0.4606, 0.4764, 0.8496], ["O", 0.5729, 0.0645, 0.8718], ["O", 0.0088, 0.4869, 0.7943], ["O", 0.7916, 0.6226, 0.8491], ["O", 0.8472, 0.7406, 0.9112], ["O", 0.5196, 0.3562, 0.7216], ["N", 0.0224, 0.0165, 0.8397], ["O", 0.3551, 0.2037, 0.6747], ["O", 0.2831, 0.1654, 0.7839], ["O", 0.5324, 0.6988, 0.9033], ["O", 0.1637, 0.3581, 0.8556], ["Hf", 0.4054, 0.3215, 0.9269], ["O", 0.3, 0.1933, 0.8405], ["Hf", 0.8378, 0.98, 0.8172], ["O", 0.8323, 0.4048, 0.8448], ["O", 0.3154, 0.6924, 0.6728], ["Hf", 0.0409, 0.3358, 0.8114], ["O", 0.1184, 0.7173, 0.7482], ["O", 0.303, 0.1613, 0.9576], ["Hf", 0.1383, 0.0084, 0.9311], ["O", 0.7634, 0.2695, 0.9019], ["O", 0.4032, 0.8634, 0.9041], ["Hf", 0.3595, 0.3743, 0.7026], ["Hf", 0.9347, 0.5887, 0.8243], ["Hf", 0.7022, 0.5265, 0.7013], ["O", 0.2411, 0.1793, 0.8993], ["O", 0.8245, 0.693, 0.673], ["O", 0.6454, 0.2942, 0.9537], ["O", 0.6404, 0.1683, 0.7944], ["Ga", 0.7326, 0.406, 0.9193], ["Ga", 0.1652, 0.0597, 0.7481], ["O", 0.8208, 0.3494, 0.7462], ["Ga", 0.2518, 0.5056, 0.7569], ["O", 0.0281, 0.5281, 0.9578], ["O", 0.6623, 0.9827, 0.8299], ["Hf", 0.5688, 0.722, 0.7599], ["O", 0.7679, 0.8248, 0.7872], ["Ga", 0.3054, 0.8132, 0.763], ["N", 0.7111, 0.651, 0.739], ["Hf", 0.9222, 0.8323, 0.8689], ["O", 0.3523, 0.8135, 0.7213], ["Ga", 0.1381, 0.1716, 0.8646], ["O", 0.6412, 0.9222, 0.7519], ["O", 0.0553, 0.7908, 0.8377], ["Hf", 0.586, 0.8812, 0.8694], ["Hf", 0.5932, 0.1081, 0.9202], ["O", 0.0126, 0.2957, 0.9121], ["Hf", 0.8717, 0.3529, 0.7009], ["O", 0.1028, 0.8267, 0.8984], ["Hf", 0.2287, 0.7729, 0.8719], ["O", 0.4011, 0.5341, 0.7312], ["O", 0.9911, 0.0214, 0.9574], ["Hf", 0.1915, 0.99, 0.8155], ["O", 0.6885, 0.9806, 0.9115], ["O", 0.9985, 0.002, 0.6704], ["O", 0.3903, 0.7266, 0.8555], ["O", 0.5735, 0.2879, 0.8496], ["Ga", 0.4773, 0.8466, 0.6903], ["O", 0.3238, 0.6459, 0.9599], ["O", 0.0902, 0.5829, 0.8505], ["O", 0.4879, 0.0111, 0.6738], ["Hf", 0.6969, 0.1915, 0.8378], ["Hf", 0.9861, 0.6838, 0.9349], ["N", 0.899, 0.1573, 0.7917], ["Ga", 0.6603, 0.5212, 0.7721], ["O", 0.5424, 0.3452, 0.7861], ["O", 0.5099, 0.978, 0.9584], ["O", 0.8876, 0.2083, 0.671], ["O", 0.9855, 0.0073, 0.9003], ["O", 0.8126, 0.1485, 0.9599], ["Hf", 0.7518, 0.1328, 0.7591], ["O", 0.7512, 0.8492, 0.8593], ["O", 0.1117, 0.4914, 0.7303], ["Hf", 0.4602, 0.1386, 0.7708], ["O", 0.4537, 0.1658, 0.9084], ["Hf", 0.8942, 0.0968, 0.9272], ["O", 0.1267, 0.8127, 0.6762], ["O", 0.6311, 0.8463, 0.6768], ["O", 0.027, 0.5009, 0.6731], ["O", 0.5326, 0.5665, 0.7909], ["Hf", 0.3809, 0.3643, 0.8067], ["Ga", 0.984, 0.8436, 0.6888], ["Hf", 0.6607, 0.6449, 0.9311], ["O", 0.8913, 0.184, 0.7246], ["O", 0.643, 0.7898, 0.9593], ["Ga", 0.4136, 0.1456, 0.8671], ["O", 0.8564, 0.605, 0.7821], ["Ga", 0.9632, 0.5329, 0.7559], ["O", 0.579, 0.1282, 0.736], ["Hf", 0.9704, 0.4032, 0.8785], ["O", 0.8974, 0.2272, 0.8508], ["O", 0.9065, 0.563, 0.7141], ["Hf", 0.1536, 0.667, 0.7031], ["Hf", 0.4891, 0.1656, 0.7001], ["O", 0.3209, 0.4412, 0.913], ["O", 0.9885, 0.9217, 0.7257], ["O", 0.1796, 0.2151, 0.7263], ["Hf", 0.3401, 0.5349, 0.8731], ["O", 0.37, 0.6898, 0.7722], ["N", 0.6906, 0.3342, 0.6803], ["Hf", 0.4804, 0.7998, 0.9375], ["O", 0.9137, 0.5258, 0.9041], ["O", 0.3032, 0.9652, 0.854], ["Ga", 0.8853, 0.7971, 0.7597], ["O", 0.3271, 0.0719, 0.7319], ["O", 0.5064, 0.4848, 0.9586], ["Ga", 0.6237, 0.4722, 0.862], ["O", 0.1659, 0.3231, 0.9628], ["N", 0.2246, 0.3914, 0.7907], ["O", 0.8075, 0.6239, 0.9602], ["N", 0.1318, 0.8527, 0.9576], ["O", 0.1888, 0.5747, 0.8983], ["N", 0.605, 0.4609, 0.9051], ["Hf", 0.1617, 0.4642, 0.9381], ["O", 0.5264, 0.5053, 0.6749], ["O", 0.1814, 0.3268, 0.6749], ["O", 0.0533, 0.9273, 0.7791]]}, "structure_after_r2scan": {"lattice_angstrom": [[9.567, 5.524, 0.0], [-9.567, 5.524, 0.0], [0.0, 0.0, 44.34]], "sites_fractional": [["Ga", 0.0046, 0.5034, 0.6319], ["Ga", 0.1651, 0.8347, 0.6331], ["Ga", 0.0003, 0.0044, 0.6285], ["Ga", 0.169, 0.3382, 0.633], ["Ga", 0.3319, 0.6706, 0.6319], ["Ga", 0.3361, 0.1747, 0.6332], ["Ga", 0.5065, 0.5053, 0.6332], ["Ga", 0.6626, 0.8379, 0.6356], ["Ga", 0.501, 0.0052, 0.6315], ["Ga", 0.673, 0.3366, 0.6364], ["Ga", 0.8324, 0.6719, 0.6309], ["Ga", 0.8393, 0.1727, 0.6316], ["N", 0.1666, 0.6717, 0.6175], ["N", 0.331, 0.0037, 0.6192], ["N", 0.17, 0.1725, 0.6177], ["N", 0.3373, 0.5043, 0.6194], ["N", 0.4987, 0.8375, 0.6179], ["N", 0.5072, 0.3382, 0.6188], ["N", 0.6668, 0.6742, 0.6184], ["N", 0.83, 0.0011, 0.6181], ["N", 0.6705, 0.1715, 0.6187], ["N", 0.8355, 0.504, 0.6192], ["N", 0.0012, 0.8362, 0.6175], ["N", 0.0061, 0.3392, 0.6169], ["Ga", 0.1666, 0.6674, 0.574], ["Ga", 0.3326, 0.0004, 0.5747], ["Ga", 0.1682, 0.1684, 0.5739], ["Ga", 0.334, 0.5004, 0.5748], ["Ga", 0.5004, 0.8339, 0.5744], ["Ga", 0.5019, 0.3342, 0.575], ["Ga", 0.6661, 0.6681, 0.5745], ["Ga", 0.8312, 0.9994, 0.5742], ["Ga", 0.6674, 0.1681, 0.5746], ["Ga", 0.8329, 0.4995, 0.5748], ["Ga", 0.0005, 0.833, 0.5736], ["Ga", 0.0013, 0.3342, 0.5737], ["N", 0.0, 0.5, 0.5598], ["N", 0.1667, 0.8333, 0.5598], ["N", 0.0, 0.0, 0.5598], ["N", 0.1667, 0.3333, 0.5598], ["N", 0.3333, 0.6667, 0.5598], ["N", 0.3333, 0.1667, 0.5598], ["N", 0.5, 0.5, 0.5598], ["N", 0.6667, 0.8333, 0.5598], ["N", 0.5, 0.0, 0.5598], ["N", 0.6667, 0.3333, 0.5598], ["N", 0.8333, 0.6667, 0.5598], ["N", 0.8333, 0.1667, 0.5598], ["Ga", 0.0, 0.5, 0.5156], ["Ga", 0.1667, 0.8333, 0.5156], ["Ga", 0.0, 0.0, 0.5156], ["Ga", 0.1667, 0.3333, 0.5156], ["Ga", 0.3333, 0.6667, 0.5156], ["Ga", 0.3333, 0.1667, 0.5156], ["Ga", 0.5, 0.5, 0.5156], ["Ga", 0.6667, 0.8333, 0.5156], ["Ga", 0.5, 0.0, 0.5156], ["Ga", 0.6667, 0.3333, 0.5156], ["Ga", 0.8333, 0.6667, 0.5156], ["Ga", 0.8333, 0.1667, 0.5156], ["N", 0.1667, 0.6667, 0.5012], ["N", 0.3333, 1.0, 0.5012], ["N", 0.1667, 0.1667, 0.5012], ["N", 0.3333, 0.5, 0.5012], ["N", 0.5, 0.8333, 0.5012], ["N", 0.5, 0.3333, 0.5012], ["N", 0.6667, 0.6667, 0.5012], ["N", 0.8333, 1.0, 0.5012], ["N", 0.6667, 0.1667, 0.5012], ["N", 0.8333, 0.5, 0.5012], ["N", 0.0, 0.8333, 0.5012], ["N", 1.0, 0.3333, 0.5012], ["Ga", 0.1667, 0.6667, 0.4571], ["Ga", 0.3333, 1.0, 0.4571], ["Ga", 0.1667, 0.1667, 0.4571], ["Ga", 0.3333, 0.5, 0.4571], ["Ga", 0.5, 0.8333, 0.4571], ["Ga", 0.5, 0.3333, 0.4571], ["Ga", 0.6667, 0.6667, 0.4571], ["Ga", 0.8333, 1.0, 0.4571], ["Ga", 0.6667, 0.1667, 0.4571], ["Ga", 0.8333, 0.5, 0.4571], ["Ga", 0.0, 0.8333, 0.4571], ["Ga", 1.0, 0.3333, 0.4571], ["N", 0.0, 0.5, 0.4426], ["N", 0.1667, 0.8333, 0.4426], ["N", 0.0, 0.0, 0.4426], ["N", 0.1667, 0.3333, 0.4426], ["N", 0.3333, 0.6667, 0.4426], ["N", 0.3333, 0.1667, 0.4426], ["N", 0.5, 0.5, 0.4426], ["N", 0.6667, 0.8333, 0.4426], ["N", 0.5, 0.0, 0.4426], ["N", 0.6667, 0.3333, 0.4426], ["N", 0.8333, 0.6667, 0.4426], ["N", 0.8333, 0.1667, 0.4426], ["Ga", 0.0, 0.5, 0.3985], ["Ga", 0.1667, 0.8333, 0.3985], ["Ga", 0.0, 0.0, 0.3985], ["Ga", 0.1667, 0.3333, 0.3985], ["Ga", 0.3333, 0.6667, 0.3985], ["Ga", 0.3333, 0.1667, 0.3985], ["Ga", 0.5, 0.5, 0.3985], ["Ga", 0.6667, 0.8333, 0.3985], ["Ga", 0.5, 0.0, 0.3985], ["Ga", 0.6667, 0.3333, 0.3985], ["Ga", 0.8333, 0.6667, 0.3985], ["Ga", 0.8333, 0.1667, 0.3985], ["N", 0.1667, 0.6667, 0.384], ["N", 0.3333, 1.0, 0.384], ["N", 0.1667, 0.1667, 0.384], ["N", 0.3333, 0.5, 0.384], ["N", 0.5, 0.8333, 0.384], ["N", 0.5, 0.3333, 0.384], ["N", 0.6667, 0.6667, 0.384], ["N", 0.8333, 1.0, 0.384], ["N", 0.6667, 0.1667, 0.384], ["N", 0.8333, 0.5, 0.384], ["N", 0.0, 0.8333, 0.384], ["N", 1.0, 0.3333, 0.384], ["H", 0.3333, 1.0, 0.361], ["H", 0.1667, 0.1667, 0.361], ["H", 0.3333, 0.5, 0.361], ["H", 0.5, 0.8333, 0.361], ["H", 0.6667, 0.6667, 0.361], ["H", 0.6667, 0.1667, 0.361], ["H", 0.8333, 0.5, 0.361], ["H", 0.0, 0.8333, 0.361], ["H", 1.0, 0.3333, 0.361], ["Ga", 0.0021, 0.4996, 0.9998], ["Ga", 0.163, 0.834, 0.9982], ["Ga", 0.9968, 0.9983, 0.9998], ["Ga", 0.1668, 0.3267, 0.0031], ["Ga", 0.3302, 0.6614, 0.0028], ["Ga", 0.3294, 0.1613, 0.9996], ["Ga", 0.4979, 0.4942, 0.0003], ["Ga", 0.6666, 0.8266, 0.0011], ["Ga", 0.5011, 0.9969, 0.0001], ["Ga", 0.6637, 0.3253, 0.9962], ["Ga", 0.8301, 0.6588, 0.0018], ["Ga", 0.8308, 0.1633, 0.0004], ["N", 0.166, 0.6682, 0.0147], ["N", 0.3339, 0.997, 0.0136], ["N", 0.1645, 0.1589, 0.0157], ["N", 0.3346, 0.4972, 0.0158], ["N", 0.4999, 0.8294, 0.0145], ["N", 0.4992, 0.327, 0.0133], ["N", 0.6643, 0.6599, 0.0152], ["N", 0.8303, 0.9955, 0.0146], ["N", 0.6645, 0.1641, 0.0142], ["N", 0.8304, 0.4903, 0.0136], ["N", 0.9942, 0.8303, 0.0146], ["N", 0.9991, 0.3315, 0.0145], ["Ga", 0.1661, 0.6675, 0.0585], ["Ga", 0.3332, 0.9995, 0.0579], ["Ga", 0.1665, 0.165, 0.0591], ["Ga", 0.3342, 0.4999, 0.0593], ["Ga", 0.5004, 0.8335, 0.0587], ["Ga", 0.5004, 0.3321, 0.0577], ["Ga", 0.6664, 0.6658, 0.0589], ["Ga", 0.8335, 0.9996, 0.0585], ["Ga", 0.6663, 0.1671, 0.0581], ["Ga", 0.8324, 0.4975, 0.058], ["Ga", 0.9995, 0.8334, 0.0584], ["Ga", 0.9995, 0.3335, 0.0585], ["N", 0.0, 0.5, 0.073], ["N", 0.1667, 0.8333, 0.073], ["N", 0.0, 0.0, 0.073], ["N", 0.1667, 0.3333, 0.073], ["N", 0.3333, 0.6667, 0.073], ["N", 0.3333, 0.1667, 0.073], ["N", 0.5, 0.5, 0.073], ["N", 0.6667, 0.8333, 0.073], ["N", 0.5, 0.0, 0.073], ["N", 0.6667, 0.3333, 0.073], ["N", 0.8333, 0.6667, 0.073], ["N", 0.8333, 0.1667, 0.073], ["Ga", 0.0, 0.5, 0.1171], ["Ga", 0.1667, 0.8333, 0.1171], ["Ga", 0.0, 0.0, 0.1171], ["Ga", 0.1667, 0.3333, 0.1171], ["Ga", 0.3333, 0.6667, 0.1171], ["Ga", 0.3333, 0.1667, 0.1171], ["Ga", 0.5, 0.5, 0.1171], ["Ga", 0.6667, 0.8333, 0.1171], ["Ga", 0.5, 0.0, 0.1171], ["Ga", 0.6667, 0.3333, 0.1171], ["Ga", 0.8333, 0.6667, 0.1171], ["Ga", 0.8333, 0.1667, 0.1171], ["N", 0.1667, 0.6667, 0.1316], ["N", 0.3333, 1.0, 0.1316], ["N", 0.1667, 0.1667, 0.1316], ["N", 0.3333, 0.5, 0.1316], ["N", 0.5, 0.8333, 0.1316], ["N", 0.5, 0.3333, 0.1316], ["N", 0.6667, 0.6667, 0.1316], ["N", 0.8333, 1.0, 0.1316], ["N", 0.6667, 0.1667, 0.1316], ["N", 0.8333, 0.5, 0.1316], ["N", 0.0, 0.8333, 0.1316], ["N", 1.0, 0.3333, 0.1316], ["Ga", 0.1667, 0.6667, 0.1757], ["Ga", 0.3333, 1.0, 0.1757], ["Ga", 0.1667, 0.1667, 0.1757], ["Ga", 0.3333, 0.5, 0.1757], ["Ga", 0.5, 0.8333, 0.1757], ["Ga", 0.5, 0.3333, 0.1757], ["Ga", 0.6667, 0.6667, 0.1757], ["Ga", 0.8333, 1.0, 0.1757], ["Ga", 0.6667, 0.1667, 0.1757], ["Ga", 0.8333, 0.5, 0.1757], ["Ga", 0.0, 0.8333, 0.1757], ["Ga", 1.0, 0.3333, 0.1757], ["N", 0.0, 0.5, 0.1902], ["N", 0.1667, 0.8333, 0.1902], ["N", 0.0, 0.0, 0.1902], ["N", 0.1667, 0.3333, 0.1902], ["N", 0.3333, 0.6667, 0.1902], ["N", 0.3333, 0.1667, 0.1902], ["N", 0.5, 0.5, 0.1902], ["N", 0.6667, 0.8333, 0.1902], ["N", 0.5, 0.0, 0.1902], ["N", 0.6667, 0.3333, 0.1902], ["N", 0.8333, 0.6667, 0.1902], ["N", 0.8333, 0.1667, 0.1902], ["Ga", 0.0, 0.5, 0.2343], ["Ga", 0.1667, 0.8333, 0.2343], ["Ga", 0.0, 0.0, 0.2343], ["Ga", 0.1667, 0.3333, 0.2343], ["Ga", 0.3333, 0.6667, 0.2343], ["Ga", 0.3333, 0.1667, 0.2343], ["Ga", 0.5, 0.5, 0.2343], ["Ga", 0.6667, 0.8333, 0.2343], ["Ga", 0.5, 0.0, 0.2343], ["Ga", 0.6667, 0.3333, 0.2343], ["Ga", 0.8333, 0.6667, 0.2343], ["Ga", 0.8333, 0.1667, 0.2343], ["N", 0.1667, 0.6667, 0.2487], ["N", 0.3333, 1.0, 0.2487], ["N", 0.1667, 0.1667, 0.2487], ["N", 0.3333, 0.5, 0.2487], ["N", 0.5, 0.8333, 0.2487], ["N", 0.5, 0.3333, 0.2487], ["N", 0.6667, 0.6667, 0.2487], ["N", 0.8333, 1.0, 0.2487], ["N", 0.6667, 0.1667, 0.2487], ["N", 0.8333, 0.5, 0.2487], ["N", 0.0, 0.8333, 0.2487], ["N", 1.0, 0.3333, 0.2487], ["H", 0.3333, 1.0, 0.2717], ["H", 0.1667, 0.1667, 0.2717], ["H", 0.3333, 0.5, 0.2717], ["H", 0.5, 0.8333, 0.2717], ["H", 0.6667, 0.6667, 0.2717], ["H", 0.6667, 0.1667, 0.2717], ["H", 0.8333, 0.5, 0.2717], ["H", 0.0, 0.8333, 0.2717], ["H", 1.0, 0.3333, 0.2717], ["N", 0.334, 0.9547, 0.7897], ["Hf", 0.0185, 0.1564, 0.6975], ["O", 0.4661, 0.4779, 0.8501], ["O", 0.5782, 0.0643, 0.8707], ["O", 0.0305, 0.5064, 0.7929], ["O", 0.7989, 0.6138, 0.8496], ["O", 0.8497, 0.7339, 0.9103], ["O", 0.5216, 0.3565, 0.7215], ["N", 0.033, 0.0231, 0.8404], ["O", 0.3577, 0.2023, 0.6745], ["O", 0.2885, 0.1709, 0.7841], ["O", 0.5395, 0.7002, 0.903], ["O", 0.167, 0.3654, 0.8562], ["Hf", 0.4068, 0.321, 0.9272], ["O", 0.312, 0.1994, 0.841], ["Hf", 0.8481, 0.9876, 0.8181], ["O", 0.8588, 0.3955, 0.84], ["O", 0.3197, 0.6936, 0.6726], ["Hf", 0.046, 0.3494, 0.8129], ["O", 0.1226, 0.7233, 0.7465], ["O", 0.3092, 0.1582, 0.9575], ["Hf", 0.142, 0.0072, 0.9311], ["O", 0.7648, 0.2665, 0.9019], ["O", 0.4127, 0.8688, 0.9042], ["Hf", 0.3612, 0.3743, 0.7032], ["Hf", 0.9451, 0.5931, 0.8239], ["Hf", 0.7036, 0.5277, 0.7017], ["O", 0.238, 0.1838, 0.9006], ["O", 0.8251, 0.6926, 0.6729], ["O", 0.6467, 0.2919, 0.9538], ["O", 0.6389, 0.1663, 0.7938], ["Ga", 0.7357, 0.4034, 0.9195], ["Ga", 0.1707, 0.0624, 0.7485], ["O", 0.8274, 0.3523, 0.7466], ["Ga", 0.2525, 0.5077, 0.7575], ["O", 0.0332, 0.5279, 0.9578], ["O", 0.664, 0.9774, 0.8288], ["Hf", 0.5708, 0.7252, 0.7606], ["O", 0.7751, 0.8354, 0.7871], ["Ga", 0.3082, 0.8169, 0.7626], ["N", 0.7139, 0.6533, 0.7395], ["Hf", 0.9292, 0.8329, 0.8688], ["O", 0.3572, 0.8151, 0.721], ["Ga", 0.1484, 0.1792, 0.8644], ["O", 0.6439, 0.9245, 0.7511], ["O", 0.0569, 0.7957, 0.8362], ["Hf", 0.5941, 0.8823, 0.8689], ["Hf", 0.5915, 0.1049, 0.9193], ["O", 0.0199, 0.2983, 0.9133], ["Hf", 0.8757, 0.3535, 0.7012], ["O", 0.1073, 0.8251, 0.8983], ["Hf", 0.2389, 0.7757, 0.8726], ["O", 0.4024, 0.5331, 0.7318], ["O", 0.9984, 0.0253, 0.9576], ["Hf", 0.1971, 0.9936, 0.8155], ["O", 0.6916, 0.9806, 0.9113], ["O", 0.9997, 0.0008, 0.6701], ["O", 0.3981, 0.73, 0.8555], ["O", 0.5914, 0.2918, 0.849], ["Ga", 0.4827, 0.8475, 0.6905], ["O", 0.3313, 0.6498, 0.9602], ["O", 0.097, 0.5887, 0.8517], ["O", 0.4918, 0.0115, 0.6735], ["Hf", 0.7078, 0.1863, 0.8363], ["Hf", 0.9896, 0.6804, 0.9343], ["N", 0.8966, 0.1697, 0.7946], ["Ga", 0.6662, 0.5275, 0.7732], ["O", 0.5464, 0.3504, 0.7863], ["O", 0.5164, 0.9783, 0.9584], ["O", 0.8892, 0.2064, 0.6715], ["O", 0.9844, 0.9986, 0.9011], ["O", 0.8219, 0.1485, 0.9599], ["Hf", 0.754, 0.1353, 0.7593], ["O", 0.7594, 0.8493, 0.8585], ["O", 0.1156, 0.4939, 0.7297], ["Hf", 0.4648, 0.1436, 0.7705], ["O", 0.4539, 0.1652, 0.907], ["Hf", 0.898, 0.0958, 0.9265], ["O", 0.126, 0.8106, 0.6757], ["O", 0.635, 0.8469, 0.6762], ["O", 0.0286, 0.5007, 0.673], ["O", 0.5372, 0.5721, 0.7919], ["Hf", 0.3852, 0.369, 0.8069], ["Ga", 0.985, 0.8427, 0.6891], ["Hf", 0.6661, 0.6438, 0.931], ["O", 0.8957, 0.1839, 0.7255], ["O", 0.6502, 0.7915, 0.9592], ["Ga", 0.4284, 0.1462, 0.8652], ["O", 0.8624, 0.6091, 0.7823], ["Ga", 0.967, 0.5391, 0.7554], ["O", 0.584, 0.132, 0.7356], ["Hf", 0.9744, 0.3966, 0.8789], ["O", 0.8958, 0.2074, 0.8554], ["O", 0.906, 0.5625, 0.714], ["Hf", 0.1592, 0.6683, 0.7028], ["Hf", 0.4926, 0.1657, 0.6998], ["O", 0.3291, 0.4462, 0.9131], ["O", 0.9904, 0.9256, 0.7253], ["O", 0.1824, 0.2161, 0.7266], ["Hf", 0.3485, 0.5397, 0.8736], ["O", 0.3725, 0.6926, 0.7721], ["N", 0.6939, 0.3353, 0.68], ["Hf", 0.4884, 0.801, 0.9374], ["O", 0.9172, 0.521, 0.9037], ["O", 0.3074, 0.9653, 0.8537], ["Ga", 0.8885, 0.8018, 0.7597], ["O", 0.3306, 0.0743, 0.7315], ["O", 0.5125, 0.4851, 0.9588], ["Ga", 0.6275, 0.47, 0.8623], ["O", 0.1865, 0.3322, 0.9628], ["N", 0.2258, 0.3949, 0.7916], ["O", 0.8133, 0.6255, 0.9602], ["N", 0.1345, 0.8496, 0.9573], ["O", 0.2007, 0.5815, 0.8991], ["N", 0.6075, 0.4583, 0.9053], ["Hf", 0.1703, 0.4671, 0.9381], ["O", 0.527, 0.5049, 0.675], ["O", 0.1825, 0.3237, 0.675], ["O", 0.0571, 0.9334, 0.779]]}, "definitions": "The barrier for holes is the channel's valence edge less the insulator's, and that for electrons is the insulator's conduction edge less the channel's. By our own rule, the glass's valence edge passes over one filled level for every 20 anions, which in oxides usually puts it 0.2 to 0.7 eV under the highest, and with nitrogen can put it further. Its conduction edge passes over up to as many empty levels that are spread over fewer than ten atoms.", "run_times": ["r²SCAN and HSE06 on the channel's crystal (4 atoms): 11 s on 16 vCPUs (Intel Xeon).", "melt, quench and vibrations of the glass with PET-MAD, 6 runs (102 atoms): 1,981 to 2,552 s each on 4 vCPUs (AMD EPYC).", "r²SCAN relaxation of the glass in the DFT code, 6 runs (102 atoms): 230 to 634 s each on 16 vCPUs (AMD EPYC, Intel Xeon).", "levels of the glass in the DFT code, once with HSE06 and twice with dielectric-dependent PBE0, 6 runs (102 atoms): 392 to 996 s each on 16 vCPUs (AMD EPYC, Intel Xeon).", "melt and quench of the insulator on the channel with PET-MAD, 10 runs (287 atoms): 788 to 1,872 s each on 16 vCPUs (AMD EPYC, Intel Xeon).", "r²SCAN relaxation of the stack in the DFT code, 10 runs (377 atoms): 470 to 1,149 s each on 16 vCPUs (AMD EPYC, Intel Xeon)."]}